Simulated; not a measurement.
{"formula": "BaYb2CuO5", "space_group": "Pnma", "property": "the electronic and static permittivities, Born charges and optical vibrations at Γ", "method": {"name": "the dielectric response, starting from the crystal as relaxed in HSE06", "program": "Our DFT code for the ground state", "in_general": "Perturbation theory gives the electronic permittivity and, except in most magnets, the Born charges. Where it can't take the ground state's functional, another stands in. Harmonic vibrations give the ions' part. Against measurements, r²SCAN's electronic permittivity was typically 5% off (HSE06's 2%), at worst 31% high or 66% low, and the top frequency 3%. Across 120 crystals, r²SCAN's static permittivity was typically 4% off below 20, and 21% above. Our DFT code gives the electrons' response and force constants. A repeat uses VASP. Our own scripts take slopes where runs give only forces or Berry phases, impose symmetry and sum rules, find the modes, and apply Gonze and Lee's formulas."}, "values": {"electronic_permittivity": null, "static_permittivity": null, "refractive_index": null, "birefringence": null, "lowest_optical_vibration_at_Γ_in_cm⁻¹": null, "highest_vibration_at_Γ_without_the_longitudinal_shift_in_cm⁻¹": null, "highest_vibration_at_Γ_with_the_longitudinal_shift_in_cm⁻¹": null}, "structure": {"cell": {"a": 12.036, "b": 5.601, "c": 7.087}, "sites": [["Ba", "4c", 0.0962, 0.25, 0.0693], ["Yb", "4c", 0.2126, 0.25, 0.6157], ["Yb", "4c", 0.4265, 0.25, 0.8964], ["Cu", "4c", 0.3401, 0.25, 0.2846], ["O", "4c", 0.3999, 0.25, 0.5839], ["O", "8d", 0.0685, 0.5053, 0.6612], ["O", "8d", 0.2282, 0.0031, 0.3576]], "relaxed_in": "HSE06", "starting_structure": "a measured one from the Crystallography Open Database"}, "notes_on_the_results": {"notes": ["Permittivity: no result. Its electrons found their state only from a start with a U, so the response's own runs could settle in another."]}}